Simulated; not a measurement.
{"reaction": "[Zn(H₂O)₆]²⁺ + H₂PO₄⁻ ⇌ [Zn(H₂PO₄)(H₂O)₅]⁺ + H₂O", "what": "Binding of H₂PO₄⁻, to give Zn(II) with 1 × phosphate, at a net charge of +1", "ligand": {"name": "phosphate", "as_a_neutral_molecule": "H₃PO₄", "SMILES_without_its_movable_protons,_and_with_its_donors_numbered": "[O-:1]P([O-:2])([O-:3])=[O:4]"}, "about": "An equilibrium in water at 25 °C and infinite dilution, of the sort that decides what wet etches, cleans and polishes dissolve and keep in solution. A complex here has one central atom, and is given in its lowest form found, with whatever number of bound waters that has. Ions and ligands are crossed to fill series, so many of these species would really precipitate, polymerise or react further, or form too slowly to be seen, and none of that is considered.", "series": ["Binding of H₂PO₄⁻, to give M(II) with 1 × phosphate, at a net charge of +1", "Binding of L, with a charge of −1, to give Zn(II) with 1 × L, at a net charge of +1", "Binding of H₂PO₄⁻, to give Zn(II) with n × phosphate, at a net charge of +2 − n"], "method": {"solvent": "There are two models of the water, both inside a continuum. The fuller one gives each solute 12 explicit outer waters, beyond any that are bound to its centre. The other has no outer waters. The continuum has no hydrogen bonds, and hydrates small or highly charged ions too weakly, so without outer waters a reaction that neutralises charge is often too favourable by many powers of ten.", "structures": "The learned potential OrbMol-v2, with a cheap continuum and corrections from DFT, searched the number of bound waters, the donors, the protons' places, the shape and the conformation. The lowest forms were then relaxed in B3LYP-D4 by PySCF, in C-PCM water with SMD's radii, with def2-SVP on H to F, def2-TZVP on heavier atoms (less the main groups' f functions), and diffuse functions on N, chalcogens and halogens. They were ranked by their free energy in ωB97M-V, the main method, less 8 kJ/mol for each bound water, which is our estimate of its gain from outer waters. The lowest was given outer waters, as were any close second and any likely form with one or two more bound waters, which may last only among outer ones. The lowest of those was then taken, by that method and the potential's vibrations, or by DFT's own where those were in doubt. It's used in every method. The model with no outer waters uses the form from which that cluster was begun, which needn't be its own lowest. Except under its clusters, a species is described below as it is with no outer waters.", "outer_waters": "The learned potential searched about 250 arrangements of the outer waters on that form, and B3LYP-D4 relaxed the whole of the likeliest cluster in which the solute keeps its protons and ligands. Its vibrations are from one-sided differences of DFT's forces, less the potential's estimate of their anharmonic error. A solute X has the chemical potential of X(H₂O)₁₂, less that of (H₂O)₁₂ at a twelfth of the liquid's concentration. One minimum so stands for the liquid's many arrangements. Bound waters may come off as it relaxes, which leaves more than 12 outer ones, and those further ones are subtracted at water's own chemical potential. The solute's conformation isn't searched again among the waters, so it may keep an inner hydrogen bond that they would really open. A free ligand, or an ion with only water's ligands, usually has the mean of two or three independent searches. Any CCSD(T) value with outer waters is ωB97M-V's, plus what CCSD(T) changes in the reaction without them, in which each proton is for this counted as H₃O⁺ less H₂O. There is none if a species has another form among the waters.", "free_energies": "All methods share the terms for nuclear motion: a rigid rotor with B3LYP-D4's unscaled harmonic vibrations, from differences of its forces, with Grimme's free-rotor entropy for modes under about 100 cm⁻¹. Small imaginary wavenumbers, which waters' nearly free turns often give, count as real. The terms include the spin's multiplicity and the symmetry number, which for a complex and its clusters is that of its donors on the nearest ideal polyhedron, halved if it's chiral and its ligand isn't. A linear complex has the whole molecule's, if that is larger. Other forms, conformers and orbital degeneracy aren't counted. Solutes are at 1 mol/L, and water is the pure liquid.", "energies": "Final energies are single points by PySCF, in the def2-TZVPD basis with density fitting, in SMD's continuum of water at 25 °C, with SMD18's radii for Br and I and at least 2 Å for each metal. Elements past Kr have def2's scalar-relativistic core potentials, and there is no other relativity, no spin–orbit coupling and no counterpoise correction. The second continuum is C-PCM, with 1.2 times the van der Waals radii (1.32 Å for H, and at least 2.4 Å for metals) and no surface tensions. The values in a vacuum are on the same structures. There most ions with two or more negative charges don't bind their last electrons, which only the basis holds in. CCSD(T) is a composite estimate of its basis limit in a vacuum, with ωB97M-V's solvation energy added: Hartree–Fock in quadruple zeta, MP2's correlation extrapolated from triple and quadruple zeta (both by PySCF), and Psi4's DLPNO-CCSD(T) less its local MP2 in triple zeta, with its normal cut-offs, but for a tight one on pairs and looser ones on triples. The bases are jun-cc-pV(n+d)Z for H, B to F and Al to Cl, cc-pwCVnZ for the d block, and aug-cc-pwCVnZ less its highest diffuse shell for the heavier p block, with core potentials from Cu on. The d block's outer cores and the heavier p block's d shells are correlated, and other cores are frozen. On 14 small reactions of ours, the local approximation was 0.014 eV (0.6% of their mean size) from canonical CCSD(T) on average, and at most 0.04 eV (3%), and bound every complex a little too weakly.", "water": "With outer waters, a water molecule's chemical potential is the step from (H₂O)₁₂ to (H₂O)₁₃, by the means of about 16 searches of each. Without them, it's that of one molecule in the continuum, at 55.34 mol/L.", "properties": "Charges, spins and Wiberg's bond orders are of ωB97M-V's orbitals in SMD, in intrinsic atomic orbitals that are built on the free atoms' Hartree–Fock orbitals. The frontier levels are that calculation's too, where the lowest empty one is often a diffuse state, and the dipole is about the centre of mass.", "tests": "Of 464 species that were searched again with twice the starts, 13 came out over 14 kJ/mol lower with outer waters, which is 2.5 powers of ten in a constant, and 13 as much higher. The largest fall was 25 kJ/mol. Of 925 searches of outer waters on ions that had several, 1 ended over 25 kJ/mol above their middle one, or the lower of two. Such a stray is left out, but wouldn't be noticed in a complex with a ligand, which nearly always has only one. In 189 reactions with no outer waters, ωB97M-V/def2-QZVPPD was 2.9 kJ/mol from the main method on average (4.2% of their free energies' mean size). In 189 reactions with no outer waters, ωB97M-V by Psi4 was 0.9 kJ/mol from the main method on average (1.3% of their free energies' mean size).", "runs": "The runs below include those on rival forms, whose warnings needn't apply to the forms that are used."}, "results": [{"model": "with 12 outer waters", "equation": "[Zn(H₂O)₆]²⁺ + H₂PO₄⁻ ⇌ [Zn(H₂PO₄)(H₂O)₅]⁺ + H₂O", "known_error": "Against 553 binding constants that were measured, or follow from measured constants, ωB97M-V's values with 12 outer waters were 2.5 powers of ten off on average (50% of their mean size), with a mean error of +1.8. The other methods' average misses were: PBE0-D3(BJ) 3.3, r²SCAN-D4 2.9, CCSD(T) 2.5 (on 131). Between like-charged cases that differ only in the ion or the ligand, the 2741 changes were off by 67% of their measured mean size, and 92% of the 1754 of a power of ten or more had the right sign. Within one oxidation state, the 2708 changes were off by 67% of their measured mean size, and 92% of the 1736 of a power of ten or more had the right sign. The check of ωB97M-V, whose marks were 2 powers of ten, 50% and 85%, was missed. For the 270 with a ligand that we class, like this one, as binding by one donor, the mean error was +0.3, with a standard deviation of 1.9. For the 137 with this case's charges, the mean error was +1.3, with a standard deviation of 2.0. For the 45 with this ion, the mean error was +2.7, with a standard deviation of 2.1. For the 30 with this ligand, the mean error was −0.5, with a standard deviation of 2.0.", "scatter": "Independent searches of one solute's outer waters scatter by about 6 kJ/mol, which here is a standard deviation of about 1.3 in the value.", "log₁₀ K of binding": {"ωB97M-V": 0.8, "PBE0-D3(BJ)": 1.6, "r²SCAN-D4": 0.5, "CCSD(T)": 0.9}, "agreement": "The 4 methods agree in sign, and span 1.1. They share the structures and the model of the water, whose errors aren't in that spread."}, {"model": "with no outer waters", "equation": "[Zn(H₂O)₆]²⁺ + H₂PO₄⁻ ⇌ [Zn(H₂PO₄)(H₂O)₅]⁺ + H₂O", "known_error": "Against 553 binding constants that were measured, or follow from measured constants, ωB97M-V's values with no outer waters were 9.3 powers of ten off on average (185% of their mean size), with a mean error of +9.3. The other methods' average misses were: PBE0-D3(BJ) 10.0, r²SCAN-D4 10.1, LC-ωPBE-D3(BJ) 10.4, CCSD(T) 9.1 (on 188). Between like-charged cases that differ only in the ion or the ligand, the 2741 changes were off by 121% of their measured mean size, and 93% of the 1754 of a power of ten or more had the right sign. Within one oxidation state, the 2708 changes were off by 120% of their measured mean size, and 93% of the 1736 of a power of ten or more had the right sign. The check of ωB97M-V, whose marks were 2 powers of ten, 50% and 85%, was missed. For the 270 with a ligand that we class, like this one, as binding by one donor, the mean error was +6.9, with a standard deviation of 5.1. For the 137 with this case's charges, the mean error was +7.7, with a standard deviation of 4.2. For the 45 with this ion, the mean error was +8.0, with a standard deviation of 5.3. For the 30 with this ligand, the mean error was +6.5, with a standard deviation of 3.8.", "log₁₀ K of binding": {"ωB97M-V": 5.1, "PBE0-D3(BJ)": 5.4, "r²SCAN-D4": 5.6, "LC-ωPBE-D3(BJ)": 5.1, "CCSD(T)": 5.2}, "agreement": "The 5 methods agree in sign, and span 0.5, or 10% of ωB97M-V's value. They share the structures and the model of the water, whose errors aren't in that spread.", "in_another_continuum": {"ωB97M-V in C-PCM": 8.4}}], "free_energy's_parts_kJ_per_mol": {"ωB97M-V energy in a vacuum": -852.4, "ωB97M-V SMD solvation": 797.8, "B3LYP-D4 nuclear motion, with spin and symmetry": 25.6, "total with no outer waters": -29.0, "ωB97M-V change to the model with outer waters": 24.6, "total with 12 outer waters": -4.4}, "species": [{"species": "[Zn(H₂O)₆]²⁺", "spin": "singlet", "coordination_number": 6, "shape": "octahedral", "bonds_to_the_centre": [{"donor": "H₂O", "B3LYP-D4_lengths_Å": [2.12, 2.12, 2.121, 2.125, 2.128, 2.128], "ωB97M-V_bond_orders": [0.11, 0.11, 0.11, 0.11, 0.11, 0.11]}], "ωB97M-V_charges_e": {"Zn": 1.58, "H₂O, on average": 0.07}, "most_positive_proton": {"on": "O", "ωB97M-V_charge_e": 0.436, "B3LYP-D4_bond_length_Å": 0.971}, "ωB97M-V_levels_eV": {"highest filled": -12.048, "lowest empty": 0.319}, "ωB97M-V_dipole_D": 6.14, "ωB97M-V_SMD_solvation_energy_kJ_per_mol": -912.2, "CCSD_T1_diagnostic": 0.0096, "B3LYP-D4_zero_point_energy_kJ_per_mol": 382.4, "B3LYP-D4_symmetric_stretch_of_the_bonds_to_the_centre_cm⁻¹": 347, "symmetry_number": 24, "searched": {"relaxations by the learned potential": 264, "constitutions ranked by DFT": 9, "forms that DFT began to relax": 6}, "other_forms": [{"form": "[Zn(H₂O)₅]²⁺", "spin": "singlet", "shape": "trigonal bipyramidal", "donors": {"H₂O": 5}, "free_energy_above_it_with_no_outer_waters_kJ_per_mol": {"ωB97M-V": 15.4, "PBE0-D3(BJ)": 12.4, "r²SCAN-D4": 18.5, "LC-ωPBE-D3(BJ)": 10.0}}], "its_clusters_with_outer_waters": [{"hydrogen_bonds_given_to_the_outer_waters": 12, "hydrogen_bonds_taken_from_them": 5, "ωB97M-V_charge_on_them_e": 0.56, "B3LYP-D4_bonds_to_the_centre_Å": {"H₂O": [2.102, 2.126, 2.15, 2.161, 2.169, 2.171]}, "ωB97M-V_chemical_potential_less_that_with_no_outer_waters_kJ_per_mol": -14.2}, {"hydrogen_bonds_given_to_the_outer_waters": 12, "hydrogen_bonds_taken_from_them": 5, "ωB97M-V_charge_on_them_e": 0.54, "B3LYP-D4_bonds_to_the_centre_Å": {"H₂O": [2.125, 2.137, 2.139, 2.141, 2.162, 2.184]}, "ωB97M-V_chemical_potential_less_that_with_no_outer_waters_kJ_per_mol": -15.3}, {"hydrogen_bonds_given_to_the_outer_waters": 11, "hydrogen_bonds_taken_from_them": 4, "ωB97M-V_charge_on_them_e": 0.56, "B3LYP-D4_bonds_to_the_centre_Å": {"H₂O": [2.119, 2.123, 2.126, 2.138, 2.162, 2.198]}, "ωB97M-V_chemical_potential_less_that_with_no_outer_waters_kJ_per_mol": -17.9}]}, {"species": "H₂PO₄⁻", "spin": "singlet", "the_ligands'_movable_protons_are_on": {"phosphoryl O": 2}, "most_positive_proton": {"on": "O", "ωB97M-V_charge_e": 0.425, "B3LYP-D4_bond_length_Å": 0.972}, "ωB97M-V_most_negative_donor's_charge_e": -1.15, "ωB97M-V_levels_eV": {"highest filled": -10.237, "lowest empty": 0.925}, "ωB97M-V_dipole_D": 7.3, "ωB97M-V_SMD_solvation_energy_kJ_per_mol": -314.3, "CCSD_T1_diagnostic": 0.0139, "B3LYP-D4_zero_point_energy_kJ_per_mol": 95.9, "symmetry_number": 1, "searched": {"relaxations by the learned potential": 176, "constitutions ranked by DFT": 1, "forms that DFT began to relax": 2}, "its_clusters_with_outer_waters": [{"hydrogen_bonds_given_to_the_outer_waters": 2, "hydrogen_bonds_taken_from_them": 7, "ωB97M-V_charge_on_them_e": -0.21, "ωB97M-V_chemical_potential_less_that_with_no_outer_waters_kJ_per_mol": -25.5}, {"hydrogen_bonds_given_to_the_outer_waters": 2, "hydrogen_bonds_taken_from_them": 8, "ωB97M-V_charge_on_them_e": -0.24, "ωB97M-V_chemical_potential_less_that_with_no_outer_waters_kJ_per_mol": -30.9}, {"hydrogen_bonds_given_to_the_outer_waters": 2, "hydrogen_bonds_taken_from_them": 6, "ωB97M-V_charge_on_them_e": -0.21, "ωB97M-V_chemical_potential_less_that_with_no_outer_waters_kJ_per_mol": -27.9}]}, {"species": "[Zn(H₂PO₄)(H₂O)₅]⁺", "spin": "singlet", "coordination_number": 6, "shape": "octahedral", "opposite_each_other": ["H₂O and H₂O", "H₂O and H₂O", "H₂O and phosphoryl O of H₂PO₄"], "bonds_to_the_centre": [{"donor": "phosphoryl O of H₂PO₄", "B3LYP-D4_lengths_Å": [2.057], "ωB97M-V_bond_orders": [0.14]}, {"donor": "H₂O", "B3LYP-D4_lengths_Å": [2.135, 2.141, 2.144, 2.144, 2.167], "ωB97M-V_bond_orders": [0.11, 0.11, 0.11, 0.1, 0.1]}], "ωB97M-V_charges_e": {"Zn": 1.57, "H₂PO₄": -0.8, "H₂O, on average": 0.05}, "the_ligands'_movable_protons_are_on": {"phosphoryl O": 2}, "most_positive_proton": {"on": "O", "ωB97M-V_charge_e": 0.438, "B3LYP-D4_bond_length_Å": 0.973}, "ωB97M-V_levels_eV": {"highest filled": -10.862, "lowest empty": 0.365}, "ωB97M-V_dipole_D": 17.28, "ωB97M-V_SMD_solvation_energy_kJ_per_mol": -397.9, "CCSD_T1_diagnostic": 0.0113, "B3LYP-D4_zero_point_energy_kJ_per_mol": 423.2, "symmetry_number": 4, "searched": {"relaxations by the learned potential": 660, "constitutions ranked by DFT": 58, "forms that DFT began to relax": 12}, "other_forms": [{"form": "[Zn(H₂PO₄)(H₂O)₄]⁺", "spin": "singlet", "shape": "trigonal bipyramidal", "donors": {"phosphoryl O of H₂PO₄": 1, "H₂O": 4}, "the_ligands'_movable_protons_are_on": {"phosphoryl O": 2}, "free_energy_above_it_with_no_outer_waters_kJ_per_mol": {"ωB97M-V": 12.4, "PBE0-D3(BJ)": 9.0, "r²SCAN-D4": 14.7, "LC-ωPBE-D3(BJ)": 6.5}}], "B3LYP-D4_harmonic_wavenumbers_cm⁻¹": "51i 6i 41 65 71 81 90 111 120 124 132 137 140 158 172 203 220 249 256 290 296 298 326 332 342 370 406 418 420 426 473 481 508 519 540 548 566 571 698 800 836 873 987 1025 1082 1195 1579 1582 1585 1588 1594 3357 3613 3743 3747 3748 3749 3751 3798 3802 3823 3823 3824", "B3LYP-D4_atoms_Å": "Zn 0.000 0.000 0.000; O 1.419 1.421 0.446; P 1.149 2.656 1.271; O 1.039 2.089 2.779; O 2.421 3.619 1.259; O -0.044 3.482 0.918; O 1.539 -1.492 0.018; O -1.440 -1.520 -0.421; O -1.575 1.448 -0.085; O -0.445 -0.282 2.102; O 0.318 0.218 -2.109; H -1.193 2.316 0.201; H 2.312 -1.228 0.543; H 0.017 0.407 2.622; H -1.895 -1.863 0.365; H -0.479 0.105 -2.654; H 1.270 -2.356 0.373; H 0.754 2.743 3.440; H -0.120 -1.129 2.449; H -1.921 1.591 -0.981; H 0.962 -0.415 -2.467; H -1.087 -2.302 -0.875; H 3.268 3.181 1.455", "its_clusters_with_outer_waters": [{"hydrogen_bonds_given_to_the_outer_waters": 9, "hydrogen_bonds_taken_from_them": 6, "ωB97M-V_charge_on_them_e": 0.31, "B3LYP-D4_bonds_to_the_centre_Å": {"phosphoryl O of H₂PO₄": [2.083], "H₂O": [2.099, 2.157, 2.159, 2.161, 2.198]}, "ωB97M-V_chemical_potential_less_that_with_no_outer_waters_kJ_per_mol": -28.4}], "the_first_cluster's_B3LYP-D4_atoms_Å": "Zn 0.000 0.000 0.000; O 1.360 1.530 0.384; P 1.142 2.747 1.266; O 1.028 2.175 2.745; O 2.398 3.696 1.216; O -0.075 3.566 0.904; O 1.577 -1.473 0.078; O -1.456 -1.465 -0.375; O -1.591 1.509 -0.154; O -0.385 -0.197 2.113; O 0.415 0.146 -2.115; H -1.238 2.328 0.271; H 2.454 -1.023 0.053; H 0.104 0.505 2.588; H -2.322 -1.177 0.001; H -0.159 0.858 -2.512; H 1.518 -1.936 0.948; H 0.736 2.832 3.465; H -0.012 -1.057 2.415; H -1.676 1.750 -1.106; H 0.174 -0.676 -2.572; H -1.278 -2.371 -0.026; H 3.308 3.248 1.262; O -1.127 5.313 2.698; H -0.803 4.702 1.989; H -2.090 5.202 2.711; O -3.631 -0.158 0.665; H -4.409 -0.085 0.093; H -3.065 0.613 0.432; O 4.749 2.560 1.212; H 4.565 1.696 0.771; H 5.077 2.334 2.096; O 0.209 4.283 -1.821; H 1.159 4.067 -1.983; H 0.078 4.121 -0.861; O 1.088 -3.649 -1.565; H 1.387 -2.846 -1.078; H 1.869 -4.220 -1.620; O 0.728 -2.696 2.365; H 1.163 -3.215 3.058; H 0.180 -3.325 1.836; O -0.714 -3.977 0.447; H -1.309 -4.741 0.423; H -0.082 -4.082 -0.309; O 2.856 3.628 -2.268; H 3.223 4.084 -3.040; H 2.944 2.666 -2.473; O 3.703 0.327 -0.049; H 3.750 0.430 -1.024; H 2.881 0.836 0.171; O -1.159 2.198 -2.757; H -1.672 2.383 -3.558; H -0.665 3.035 -2.516; O 3.025 0.900 -2.689; H 2.101 0.580 -2.557; H 3.295 0.579 -3.562; O 0.259 3.885 4.544; H -0.333 4.462 3.993; H -0.319 3.478 5.208"}], "run_times": ["a search by a learned potential (OrbMol-v2, with a cheap continuum), with single points by B3LYP-D4 in C-PCM water in PySCF, 3 runs (3 to 22 atoms): 18 to 226 s each on 8 vCPUs (AMD EPYC).", "relaxation of the likeliest forms by B3LYP-D4 in C-PCM water, in PySCF, 4 runs (19 to 23 atoms): 187 to 667 s each on 8 vCPUs (AMD EPYC).", "a search by a learned potential (OrbMol-v2, with a cheap continuum), with single points and forces by B3LYP-D4 in C-PCM water in PySCF (19 atoms): 164 s on 8 vCPUs (AMD EPYC).", "relaxation of the likeliest forms by B3LYP-D4 in C-PCM water, in PySCF, 2 runs (3 to 7 atoms): 17 to 50 s each on 4 vCPUs (AMD EPYC).", "vibrations by B3LYP-D4 in C-PCM water, in PySCF, 2 runs (3 to 7 atoms): 5 to 67 s each on 4 vCPUs (AMD EPYC).", "def2-TZVPD single points in PySCF, in four functionals in SMD water, and in ωB97M-V also in C-PCM and a vacuum, 10 runs (3 to 23 atoms): 11 to 906 s each on 4 vCPUs (AMD EPYC).", "vibrations by B3LYP-D4 in C-PCM water, in PySCF, 4 runs (16 to 23 atoms): 155 to 651 s each on 16 vCPUs (AMD EPYC, Intel Xeon).", "a search of outer waters by a learned potential (OrbMol-v2, with a cheap continuum), 7 runs (43 to 59 atoms): 651 to 1,330 s each on 32 vCPUs (AMD EPYC).", "relaxation with outer waters by B3LYP-D4 in C-PCM water, in PySCF, 7 runs (43 to 59 atoms): 320 to 1,098 s each on 16 vCPUs (AMD EPYC, Intel Xeon).", "vibrations with outer waters by B3LYP-D4 in C-PCM water, in PySCF, 12 runs (43 to 59 atoms): 1,238 to 2,495 s each on 32 vCPUs (AMD EPYC, Intel Xeon).", "def2-TZVPD single points in PySCF, in three functionals in SMD water, 6 runs (43 to 55 atoms): 411 to 1,275 s each on 16 vCPUs (AMD EPYC, Intel Xeon).", "a search by a learned potential (OrbMol-v2, with a cheap continuum), with single points by B3LYP-D4 in C-PCM water in PySCF (23 atoms): 358 s on 16 vCPUs (AMD EPYC).", "a search by a learned potential (OrbMol-v2, with a cheap continuum), with single points and forces by B3LYP-D4 in C-PCM water in PySCF, 2 runs (23 atoms): 322 to 434 s each on 16 vCPUs (AMD EPYC).", "def2-TZVPD single points in PySCF, in three functionals in SMD water (59 atoms): 1,850 s on 32 vCPUs (Intel Xeon)."]}